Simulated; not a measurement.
{"formula": "C12H12BiBr3N2", "space_group": "P-1", "property": "band gap under pressure", "method": {"name": "r²SCAN+rVV10, from cells of slightly less and more volume with the shape and atoms relaxed, at 0 K", "program": "dft", "known_error": "In our tests of r²SCAN on nine mostly stiff crystals without moments, the gap's dE/d ln V was on average 1.0 eV from the measured one and its dE/dP 7 meV per GPa, though a soft crystal's error per GPa can be many times that."}, "notes": ["Its molecules, chains or layers are only weakly bound to one another, so the modulus, and any slope per GPa, is rough.", "The slopes leave out spin–orbit coupling, which can change them.", "The remaining notes are on the crystal's structure and ground state.", "Without spin–orbit coupling, the gap in r²SCAN+rVV10 of a compound of Pb, Bi or Po can be far wider than the real one, as it is in PbTe and Bi₂Te₃.", "With spin–orbit coupling a gap in r²SCAN+rVV10 is usually too narrow, so it needn't be nearer the real one than the gap without."], "values": {"gap_slope_with_pressure_meV_per_GPa": -115, "gap_slope_with_log_volume_eV": 1.21, "least_direct_gap_slope_with_log_volume_eV": 1.21, "hydrostatic_bulk_modulus_GPa": 10.5}, "structure": {"cell": {"a": 8.874, "b": 9.494, "c": 10.401, "alpha": 69.46, "beta": 69.43, "gamma": 78.55}, "sites": [["N", "2i", 0.1137, 0.1395, 0.2051], ["N", "2i", 0.2567, 0.2337, 0.7401], ["H", "2i", 0.0208, 0.6746, 0.888], ["H", "2i", 0.1097, 0.4191, 0.6636], ["H", "2i", 0.1582, 0.5108, 0.0894], ["H", "2i", 0.2568, 0.9672, 0.3038], ["H", "2i", 0.2866, 0.5034, 0.367], ["H", "2i", 0.2942, 0.6061, 0.6233], ["H", "2i", 0.3835, 0.7652, 0.2214], ["H", "2i", 0.4135, 0.5539, 0.1022], ["H", "2i", 0.4173, 0.062, 0.8149], ["H", "2i", 0.4318, 0.348, 0.3986], ["H", "2i", 0.4485, 0.1361, 0.2862], ["H", "2i", 0.4425, 0.6021, 0.8661], ["C", "2i", 0.0857, 0.2886, 0.1478], ["C", "2i", 0.1857, 0.3907, 0.1353], ["C", "2i", 0.2226, 0.3828, 0.6891], ["C", "2i", 0.242, 0.088, 0.2531], ["C", "2i", 0.3208, 0.338, 0.1837], ["C", "2i", 0.3267, 0.4864, 0.6659], ["C", "2i", 0.3476, 0.1828, 0.2437], ["C", "2i", 0.3956, 0.1834, 0.7718], ["C", "2i", 0.4106, 0.4585, 0.3237], ["C", "2i", 0.4325, 0.4421, 0.1757], ["C", "2i", 0.4731, 0.4354, 0.6957], ["C", "2i", 0.5055, 0.2798, 0.7516], ["Bi", "2i", 0.0721, 0.046, 0.7658], ["Br", "2i", 0.029, 0.7432, 0.4505], ["Br", "2i", 0.1912, 0.83, 0.0123], ["Br", "2i", 0.3086, 0.9058, 0.5939]], "relaxed_in": "r²SCAN+rVV10", "starting_structure": "a measured one from the Crystallography Open Database"}, "ground_state": {"method": "r²SCAN+rVV10", "program": "dft", "energy_above_hull_meV_per_atom": 172, "band_gap_eV": 3.25, "band_gap_with_spin_orbit_eV": 2.94, "magnetic_order": "none"}, "notes_on_the_results": {"notes": ["With 2% less and more volume (steps of 0.02 in ln V), and the shape and atoms relaxed, the pressure changes by +0.23 and −0.20 GPa, which is a bulk modulus of 10.5 GPa. Each 1% of volume changes a by 0.31%, b by 0.10% and c by 0.43%, and the angles too.", "The r²SCAN+rVV10 gap changes by −24 meV when squeezed and by +25 meV when stretched, so dE/d ln V is 1.21 eV and dE/dP is −115.3 meV per GPa.", "The gap stays direct, so the least direct gap has nearly the same slope."]}, "run_times": {"this_property": ["r²SCAN+rVV10 relaxation in a fixed cell, 11 runs (60 atoms, 60 k-points): from 30 s (1 step) to 2.5 min (11 steps) on 16 vCPUs (AMD EPYC), summing to 17 min.", "r²SCAN+rVV10 single point with band energies, 3 runs (60 atoms, 12 k-points): from 23 s (bands at 65 k-points) to 27 s (bands at 66 k-points) on 16 vCPUs (AMD EPYC), summing to 76 s.", "Together these used 5.0 vCPU-hours."]}}